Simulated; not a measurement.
{"material": "amorphous Nb₀.₉Ta₀.₁O₂.₅ on GaN", "family": "amorphous insulators on GaN and silicon carbide", "design": {"channel": "GaN", "host": "Nb", "guest": "Ta", "share": 0.1, "nitrogen": 0}, "what": "one periodic stack of amorphous Nb₀.₉Ta₀.₁O₂.₅ and GaN(0001), with two interfaces", "formula": "Ga120Nb27Ta3H18N120O84", "method": "Quenched from the melt with the learned potential PET-MAD, and partly relaxed in r²SCAN with the channel's inner planes held. The barriers use this stack's line-up, HSE06 edges for the channel, and dielectric-dependent PBE0 edges for the vibrating glass. The channel is two mirrored halves, whose backs are capped with hydrogen and face each other across a gap.", "check_against_measurements": {"summary": "Barriers for holes were compared with 18 photoemission values from three groups, mostly of simple oxides on GaN. A change of insulator within one group's values was 0.63 eV off, against 1.03 eV for predicting no change, but among the metal oxides alone it was hardly better than predicting no change. Barriers for electrons failed the same check (1.6 eV off, no better than no change), and oxynitrides, the interface's own dipole and the other properties are unchecked.", "properties": {"barrier for holes": {"bar": "missed, with an error in a change of 0.63 eV, where 0.5 was allowed and predicting no change gives 1.03", "least_change_taken_as_resolved": "0.65 eV"}}, "failed": {"barrier for electrons": "an error in a change of 1.63 eV, against a bar of 0.50 and 1.60 for predicting no change"}}, "known_limit": "Against 12 measured cases on GaN and SiC, ten of this method's conduction edges were within about 0.8 eV, as often high as low. MgO's was about 3 eV too low, and that of an oxide of Al and Ti 1.5 eV too high. So a change in the barrier for electrons between insulators was no better than predicting none.", "caveats": ["By our own rule, a cell is partly crystallised if its cations' strongest Bragg peak is over half a perfect crystal's. Glassy ones have 0.15 to 0.4 of it, and some lie between.", "The hybrid's gaps of these glasses can miss those of real films by about 2 eV either way. Silica's is 9.9 eV against a measured 8.9 (Afanas'ev and Stesmans, 2000), and MgO's barriers on GaN are 2.3 eV for holes and 0.1 for electrons, against a measured 1.2 and 2.8 (Supardan and colleagues, 2019)."], "quench_ps": 13.8, "partly_crystallised": false, "strongest_bragg_peak_of_the_cations": 0.419, "barriers_ev": {"electrons": 0.93, "holes": 1.258}, "r2scan_gap_at_one_k_point_ev": 2.184, "largest_force_left_ev_angstrom": 0.056, "structure_from_learned_potential": {"lattice_angstrom": [[9.567, 5.524, 0.0], [-9.567, 5.524, 0.0], [0.0, 0.0, 51.121]], "sites_fractional": [["Ga", 0.9947, 0.5026, 0.5476], ["Ga", 0.1615, 0.8315, 0.5485], ["Ga", 0.9993, 0.001, 0.5498], ["Ga", 0.1603, 0.3322, 0.5479], ["Ga", 0.326, 0.6629, 0.5486], ["Ga", 0.3296, 0.1644, 0.5475], ["Ga", 0.4954, 0.4993, 0.5462], ["Ga", 0.6672, 0.8328, 0.549], ["Ga", 0.4981, 0.9969, 0.5509], ["Ga", 0.6625, 0.3336, 0.5482], ["Ga", 0.8287, 0.6664, 0.5489], ["Ga", 0.832, 0.1664, 0.5485], ["N", 0.163, 0.6682, 0.5354], ["N", 0.3322, 0.9964, 0.5368], ["N", 0.1634, 0.1671, 0.5361], ["N", 0.328, 0.498, 0.5356], ["N", 0.4974, 0.8301, 0.5375], ["N", 0.4948, 0.3305, 0.5355], ["N", 0.6646, 0.6671, 0.5356], ["N", 0.8332, 0.0002, 0.536], ["N", 0.6625, 0.1651, 0.5374], ["N", 0.8277, 0.5001, 0.5356], ["N", 0.9953, 0.8331, 0.5364], ["N", 0.9941, 0.3347, 0.5357], ["Ga", 0.1663, 0.6671, 0.4978], ["Ga", 0.3336, 0.9989, 0.4984], ["Ga", 0.1657, 0.1665, 0.498], ["Ga", 0.3323, 0.4998, 0.4977], ["Ga", 0.4999, 0.833, 0.4987], ["Ga", 0.4994, 0.3326, 0.4976], ["Ga", 0.6674, 0.6675, 0.4978], ["Ga", 0.8339, 1.0, 0.4982], ["Ga", 0.666, 0.1661, 0.4986], ["Ga", 0.8328, 0.5003, 0.4978], ["Ga", 0.9993, 0.8335, 0.4983], ["Ga", 0.9989, 0.3334, 0.4979], ["N", 0.0, 0.5, 0.4855], ["N", 0.1667, 0.8333, 0.4855], ["N", 0.0, 0.0, 0.4855], ["N", 0.1667, 0.3333, 0.4855], ["N", 0.3333, 0.6667, 0.4855], ["N", 0.3333, 0.1667, 0.4855], ["N", 0.5, 0.5, 0.4855], ["N", 0.6667, 0.8333, 0.4855], ["N", 0.5, 0.0, 0.4855], ["N", 0.6667, 0.3333, 0.4855], ["N", 0.8333, 0.6667, 0.4855], ["N", 0.8333, 0.1667, 0.4855], ["Ga", 0.0, 0.5, 0.4472], ["Ga", 0.1667, 0.8333, 0.4472], ["Ga", 0.0, 0.0, 0.4472], ["Ga", 0.1667, 0.3333, 0.4472], ["Ga", 0.3333, 0.6667, 0.4472], ["Ga", 0.3333, 0.1667, 0.4472], ["Ga", 0.5, 0.5, 0.4472], ["Ga", 0.6667, 0.8333, 0.4472], ["Ga", 0.5, 0.0, 0.4472], ["Ga", 0.6667, 0.3333, 0.4472], ["Ga", 0.8333, 0.6667, 0.4472], ["Ga", 0.8333, 0.1667, 0.4472], ["N", 0.1667, 0.6667, 0.4347], ["N", 0.3333, 1.0, 0.4347], ["N", 0.1667, 0.1667, 0.4347], ["N", 0.3333, 0.5, 0.4347], ["N", 0.5, 0.8333, 0.4347], ["N", 0.5, 0.3333, 0.4347], ["N", 0.6667, 0.6667, 0.4347], ["N", 0.8333, 1.0, 0.4347], ["N", 0.6667, 0.1667, 0.4347], ["N", 0.8333, 0.5, 0.4347], ["N", 0.0, 0.8333, 0.4347], ["N", 1.0, 0.3333, 0.4347], ["Ga", 0.1667, 0.6667, 0.3964], ["Ga", 0.3333, 1.0, 0.3964], ["Ga", 0.1667, 0.1667, 0.3964], ["Ga", 0.3333, 0.5, 0.3964], ["Ga", 0.5, 0.8333, 0.3964], ["Ga", 0.5, 0.3333, 0.3964], ["Ga", 0.6667, 0.6667, 0.3964], ["Ga", 0.8333, 1.0, 0.3964], ["Ga", 0.6667, 0.1667, 0.3964], ["Ga", 0.8333, 0.5, 0.3964], ["Ga", 0.0, 0.8333, 0.3964], ["Ga", 1.0, 0.3333, 0.3964], ["N", 0.0, 0.5, 0.3839], ["N", 0.1667, 0.8333, 0.3839], ["N", 0.0, 0.0, 0.3839], ["N", 0.1667, 0.3333, 0.3839], ["N", 0.3333, 0.6667, 0.3839], ["N", 0.3333, 0.1667, 0.3839], ["N", 0.5, 0.5, 0.3839], ["N", 0.6667, 0.8333, 0.3839], ["N", 0.5, 0.0, 0.3839], ["N", 0.6667, 0.3333, 0.3839], ["N", 0.8333, 0.6667, 0.3839], ["N", 0.8333, 0.1667, 0.3839], ["Ga", 0.0, 0.5, 0.3456], ["Ga", 0.1667, 0.8333, 0.3456], ["Ga", 0.0, 0.0, 0.3456], ["Ga", 0.1667, 0.3333, 0.3456], ["Ga", 0.3333, 0.6667, 0.3456], ["Ga", 0.3333, 0.1667, 0.3456], ["Ga", 0.5, 0.5, 0.3456], ["Ga", 0.6667, 0.8333, 0.3456], ["Ga", 0.5, 0.0, 0.3456], ["Ga", 0.6667, 0.3333, 0.3456], ["Ga", 0.8333, 0.6667, 0.3456], ["Ga", 0.8333, 0.1667, 0.3456], ["N", 0.1667, 0.6667, 0.3331], ["N", 0.3333, 1.0, 0.3331], ["N", 0.1667, 0.1667, 0.3331], ["N", 0.3333, 0.5, 0.3331], ["N", 0.5, 0.8333, 0.3331], ["N", 0.5, 0.3333, 0.3331], ["N", 0.6667, 0.6667, 0.3331], ["N", 0.8333, 1.0, 0.3331], ["N", 0.6667, 0.1667, 0.3331], ["N", 0.8333, 0.5, 0.3331], ["N", 0.0, 0.8333, 0.3331], ["N", 1.0, 0.3333, 0.3331], ["H", 0.3333, 1.0, 0.3132], ["H", 0.1667, 0.1667, 0.3132], ["H", 0.3333, 0.5, 0.3132], ["H", 0.5, 0.8333, 0.3132], ["H", 0.6667, 0.6667, 0.3132], ["H", 0.6667, 0.1667, 0.3132], ["H", 0.8333, 0.5, 0.3132], ["H", 0.0, 0.8333, 0.3132], ["H", 1.0, 0.3333, 0.3132], ["Ga", 0.0035, 0.5031, 0.9999], ["Ga", 0.1685, 0.8396, 0.9995], ["Ga", 0.0047, 0.0066, 0.0013], ["Ga", 0.1701, 0.3366, 0.0031], ["Ga", 0.3376, 0.671, 0.0024], ["Ga", 0.3331, 0.1717, 0.0001], ["Ga", 0.5013, 0.5016, 0.0019], ["Ga", 0.6734, 0.8355, 0.9976], ["Ga", 0.5008, 0.004, 0.9993], ["Ga", 0.6623, 0.3315, 0.9999], ["Ga", 0.8361, 0.667, 0.999], ["Ga", 0.8358, 0.1766, 0.0005], ["N", 0.1685, 0.6728, 0.0126], ["N", 0.3332, 0.0027, 0.0122], ["N", 0.1699, 0.1713, 0.0142], ["N", 0.3374, 0.5046, 0.0142], ["N", 0.508, 0.8395, 0.0113], ["N", 0.4988, 0.3349, 0.0136], ["N", 0.6719, 0.6696, 0.0119], ["N", 0.835, 0.0062, 0.0112], ["N", 0.6655, 0.1677, 0.013], ["N", 0.8334, 0.4987, 0.0113], ["N", 0.9996, 0.8346, 0.0122], ["N", 0.0035, 0.3396, 0.0136], ["Ga", 0.1664, 0.6676, 0.0508], ["Ga", 0.3333, 0.0002, 0.0505], ["Ga", 0.1677, 0.1671, 0.0516], ["Ga", 0.3342, 0.5005, 0.0517], ["Ga", 0.5023, 0.8352, 0.0502], ["Ga", 0.4996, 0.333, 0.0511], ["Ga", 0.668, 0.6676, 0.0504], ["Ga", 0.8332, 0.0007, 0.0501], ["Ga", 0.6662, 0.1668, 0.0508], ["Ga", 0.8331, 0.4996, 0.0502], ["Ga", 0.0, 0.8331, 0.0505], ["Ga", 0.0001, 0.3342, 0.0513], ["N", 0.0, 0.5, 0.0633], ["N", 0.1667, 0.8333, 0.0633], ["N", 0.0, 0.0, 0.0633], ["N", 0.1667, 0.3333, 0.0633], ["N", 0.3333, 0.6667, 0.0633], ["N", 0.3333, 0.1667, 0.0633], ["N", 0.5, 0.5, 0.0633], ["N", 0.6667, 0.8333, 0.0633], ["N", 0.5, 0.0, 0.0633], ["N", 0.6667, 0.3333, 0.0633], ["N", 0.8333, 0.6667, 0.0633], ["N", 0.8333, 0.1667, 0.0633], ["Ga", 0.0, 0.5, 0.1016], ["Ga", 0.1667, 0.8333, 0.1016], ["Ga", 0.0, 0.0, 0.1016], ["Ga", 0.1667, 0.3333, 0.1016], ["Ga", 0.3333, 0.6667, 0.1016], ["Ga", 0.3333, 0.1667, 0.1016], ["Ga", 0.5, 0.5, 0.1016], ["Ga", 0.6667, 0.8333, 0.1016], ["Ga", 0.5, 0.0, 0.1016], ["Ga", 0.6667, 0.3333, 0.1016], ["Ga", 0.8333, 0.6667, 0.1016], ["Ga", 0.8333, 0.1667, 0.1016], ["N", 0.1667, 0.6667, 0.1141], ["N", 0.3333, 1.0, 0.1141], ["N", 0.1667, 0.1667, 0.1141], ["N", 0.3333, 0.5, 0.1141], ["N", 0.5, 0.8333, 0.1141], ["N", 0.5, 0.3333, 0.1141], ["N", 0.6667, 0.6667, 0.1141], ["N", 0.8333, 1.0, 0.1141], ["N", 0.6667, 0.1667, 0.1141], ["N", 0.8333, 0.5, 0.1141], ["N", 0.0, 0.8333, 0.1141], ["N", 1.0, 0.3333, 0.1141], ["Ga", 0.1667, 0.6667, 0.1524], ["Ga", 0.3333, 1.0, 0.1524], ["Ga", 0.1667, 0.1667, 0.1524], ["Ga", 0.3333, 0.5, 0.1524], ["Ga", 0.5, 0.8333, 0.1524], ["Ga", 0.5, 0.3333, 0.1524], ["Ga", 0.6667, 0.6667, 0.1524], ["Ga", 0.8333, 1.0, 0.1524], ["Ga", 0.6667, 0.1667, 0.1524], ["Ga", 0.8333, 0.5, 0.1524], ["Ga", 0.0, 0.8333, 0.1524], ["Ga", 1.0, 0.3333, 0.1524], ["N", 0.0, 0.5, 0.1649], ["N", 0.1667, 0.8333, 0.1649], ["N", 0.0, 0.0, 0.1649], ["N", 0.1667, 0.3333, 0.1649], ["N", 0.3333, 0.6667, 0.1649], ["N", 0.3333, 0.1667, 0.1649], ["N", 0.5, 0.5, 0.1649], ["N", 0.6667, 0.8333, 0.1649], ["N", 0.5, 0.0, 0.1649], ["N", 0.6667, 0.3333, 0.1649], ["N", 0.8333, 0.6667, 0.1649], ["N", 0.8333, 0.1667, 0.1649], ["Ga", 0.0, 0.5, 0.2032], ["Ga", 0.1667, 0.8333, 0.2032], ["Ga", 0.0, 0.0, 0.2032], ["Ga", 0.1667, 0.3333, 0.2032], ["Ga", 0.3333, 0.6667, 0.2032], ["Ga", 0.3333, 0.1667, 0.2032], ["Ga", 0.5, 0.5, 0.2032], ["Ga", 0.6667, 0.8333, 0.2032], ["Ga", 0.5, 0.0, 0.2032], ["Ga", 0.6667, 0.3333, 0.2032], ["Ga", 0.8333, 0.6667, 0.2032], ["Ga", 0.8333, 0.1667, 0.2032], ["N", 0.1667, 0.6667, 0.2157], ["N", 0.3333, 1.0, 0.2157], ["N", 0.1667, 0.1667, 0.2157], ["N", 0.3333, 0.5, 0.2157], ["N", 0.5, 0.8333, 0.2157], ["N", 0.5, 0.3333, 0.2157], ["N", 0.6667, 0.6667, 0.2157], ["N", 0.8333, 1.0, 0.2157], ["N", 0.6667, 0.1667, 0.2157], ["N", 0.8333, 0.5, 0.2157], ["N", 0.0, 0.8333, 0.2157], ["N", 1.0, 0.3333, 0.2157], ["H", 0.3333, 1.0, 0.2357], ["H", 0.1667, 0.1667, 0.2357], ["H", 0.3333, 0.5, 0.2357], ["H", 0.5, 0.8333, 0.2357], ["H", 0.6667, 0.6667, 0.2357], ["H", 0.6667, 0.1667, 0.2357], ["H", 0.8333, 0.5, 0.2357], ["H", 0.0, 0.8333, 0.2357], ["H", 1.0, 0.3333, 0.2357], ["O", 0.4944, 0.3377, 0.9207], ["O", 0.7807, 0.1673, 0.8023], ["O", 0.993, 0.5247, 0.5835], ["O", 0.7197, 0.3748, 0.7805], ["Nb", 0.9621, 0.9746, 0.8509], ["O", 0.5002, 0.3424, 0.6266], ["O", 0.1926, 0.7283, 0.8709], ["O", 0.4899, 0.1152, 0.7182], ["Nb", 0.1641, 0.0613, 0.9384], ["Nb", 0.9908, 0.679, 0.6078], ["Nb", 0.2652, 0.638, 0.8884], ["O", 0.5438, 0.9918, 0.768], ["O", 0.0154, 0.4558, 0.7709], ["Nb", 0.9195, 0.5919, 0.7], ["Nb", 0.4298, 0.6031, 0.6458], ["O", 0.083, 0.1628, 0.8633], ["O", 0.0162, 0.9567, 0.8173], ["O", 0.5891, 0.0388, 0.8772], ["O", 0.9158, 0.4517, 0.6774], ["O", 0.5753, 0.8856, 0.7177], ["O", 0.1249, 0.8217, 0.5847], ["O", 0.337, 0.5094, 0.9197], ["O", 0.3282, 0.6543, 0.9668], ["O", 0.8714, 0.6564, 0.9626], ["Nb", 0.8536, 0.393, 0.6429], ["O", 0.3145, 0.0479, 0.923], ["O", 0.9785, 0.8948, 0.9241], ["O", 0.978, 0.668, 0.9067], ["O", 0.8422, 0.2454, 0.9672], ["O", 0.7158, 0.881, 0.898], ["O", 0.3959, 0.7495, 0.6272], ["O", 0.451, 0.7318, 0.8794], ["Nb", 0.1741, 0.0257, 0.6076], ["O", 0.1275, 0.3371, 0.5831], ["O", 0.2221, 0.1661, 0.6325], ["O", 0.8184, 0.6473, 0.5858], ["O", 0.1733, 0.3604, 0.9675], ["O", 0.6658, 0.1985, 0.923], ["O", 0.6642, 0.9785, 0.6302], ["Nb", 0.3856, 0.2816, 0.6555], ["O", 0.6099, 0.3116, 0.9656], ["O", 0.0705, 0.6023, 0.6289], ["Nb", 0.5042, 0.4979, 0.9307], ["Nb", 0.7882, 0.8535, 0.9289], ["O", 0.8982, 0.726, 0.681], ["O", 0.7904, 0.5095, 0.7229], ["O", 0.8701, 0.7885, 0.8652], ["O", 0.683, 0.2378, 0.6493], ["O", 0.0312, 0.3673, 0.9245], ["O", 0.042, 0.5424, 0.9628], ["O", 0.0107, 0.6975, 0.8363], ["O", 0.2662, 0.9202, 0.8121], ["O", 0.4864, 0.731, 0.6739], ["O", 0.1545, 0.8444, 0.9615], ["Nb", 0.4982, 0.1679, 0.9422], ["O", 0.7046, 0.819, 0.9624], ["O", 0.7049, 0.8443, 0.5846], ["O", 0.5138, 0.5127, 0.5818], ["Nb", 0.0245, 0.6855, 0.9435], ["O", 0.1507, 0.1939, 0.9169], ["Nb", 0.9428, 0.9009, 0.6623], ["Nb", 0.6215, 0.9204, 0.6811], ["O", 0.3239, 0.1677, 0.9638], ["O", 0.5623, 0.3418, 0.6774], ["O", 0.3105, 0.9691, 0.6225], ["O", 0.4941, 0.9782, 0.6626], ["O", 0.2715, 0.6215, 0.5828], ["O", 0.8065, 0.5248, 0.6273], ["O", 0.0482, 0.0362, 0.9669], ["Nb", 0.1124, 0.6404, 0.7564], ["O", 0.8047, 0.9879, 0.848], ["O", 0.8892, 0.1919, 0.8917], ["O", 0.2032, 0.6585, 0.9217], ["O", 0.1686, 0.4518, 0.8755], ["O", 0.8336, 0.1437, 0.5842], ["O", 0.4964, 0.5023, 0.9659], ["Nb", 0.1352, 0.4787, 0.6033], ["O", 0.9213, 0.0041, 0.6331], ["O", 0.2529, 0.4813, 0.63], ["O", 0.7209, 0.8873, 0.7876], ["O", 0.0889, 0.6604, 0.7198], ["Nb", 0.8258, 0.3064, 0.776], ["O", 0.3743, 0.4354, 0.6677], ["Ta", 0.8389, 0.2138, 0.9315], ["O", 0.5832, 0.6181, 0.6301], ["Nb", 0.6381, 0.9715, 0.7991], ["O", 0.3602, 0.1087, 0.67], ["O", 0.0484, 0.7461, 0.7754], ["O", 0.9534, 0.3321, 0.6248], ["Nb", 0.0894, 0.8316, 0.8091], ["O", 0.7771, 0.2021, 0.744], ["Nb", 0.028, 0.7614, 0.8727], ["Ta", 0.5456, 0.1656, 0.6806], ["O", 0.65, 0.3594, 0.5836], ["O", 0.3023, 0.1321, 0.5828], ["Nb", 0.0757, 0.2697, 0.8913], ["O", 0.0806, 0.0255, 0.6794], ["O", 0.6898, 0.1149, 0.6948], ["O", 0.5465, 0.8834, 0.8305], ["O", 0.5026, 0.9777, 0.5868], ["Nb", 0.802, 0.9983, 0.6061], ["Nb", 0.617, 0.9088, 0.8671], ["Nb", 0.2063, 0.5075, 0.9464], ["O", 0.0204, 0.8363, 0.6301], ["Nb", 0.4585, 0.9334, 0.6223], ["O", 0.4884, 0.0278, 0.9638], ["Nb", 0.6324, 0.489, 0.6034], ["Ta", 0.6017, 0.0529, 0.7333], ["O", 0.1275, 0.9472, 0.8696], ["O", 0.7808, 0.9094, 0.6773], ["O", 0.2858, 0.7065, 0.7625], ["O", 0.0149, 0.0063, 0.5861], ["O", 0.8371, 0.0493, 0.9361], ["O", 0.6738, 0.6485, 0.9206]]}, "structure_after_r2scan": {"lattice_angstrom": [[9.567, 5.524, 0.0], [-9.567, 5.524, 0.0], [0.0, 0.0, 51.121]], "sites_fractional": [["Ga", 0.9981, 0.5012, 0.5481], ["Ga", 0.1639, 0.8299, 0.5486], ["Ga", 0.0028, 1.0, 0.5508], ["Ga", 0.164, 0.3317, 0.5481], ["Ga", 0.3299, 0.663, 0.5492], ["Ga", 0.3323, 0.163, 0.5477], ["Ga", 0.4989, 0.4979, 0.5473], ["Ga", 0.6709, 0.8332, 0.549], ["Ga", 0.4991, 0.9938, 0.5501], ["Ga", 0.6651, 0.3311, 0.5483], ["Ga", 0.8311, 0.6643, 0.5497], ["Ga", 0.8365, 0.1657, 0.5477], ["N", 0.1662, 0.6668, 0.5357], ["N", 0.3335, 0.9949, 0.5366], ["N", 0.166, 0.1659, 0.5364], ["N", 0.3326, 0.4982, 0.5362], ["N", 0.5005, 0.8281, 0.5371], ["N", 0.4979, 0.3295, 0.5358], ["N", 0.6674, 0.6657, 0.5363], ["N", 0.8372, 0.9987, 0.5358], ["N", 0.6652, 0.163, 0.5373], ["N", 0.8307, 0.4988, 0.536], ["N", 0.9973, 0.8314, 0.5369], ["N", 0.9991, 0.3354, 0.5356], ["Ga", 0.1668, 0.667, 0.498], ["Ga", 0.3335, 0.9987, 0.4983], ["Ga", 0.1658, 0.1662, 0.4983], ["Ga", 0.3331, 0.5, 0.4981], ["Ga", 0.5002, 0.8325, 0.4986], ["Ga", 0.4997, 0.3328, 0.4978], ["Ga", 0.6676, 0.6673, 0.4982], ["Ga", 0.8344, 0.9995, 0.4982], ["Ga", 0.6662, 0.1659, 0.4985], ["Ga", 0.8332, 0.5004, 0.4981], ["Ga", 0.9992, 0.8333, 0.4986], ["Ga", 0.9999, 0.3339, 0.4978], ["N", 0.0, 0.5, 0.4855], ["N", 0.1667, 0.8333, 0.4855], ["N", 0.0, 0.0, 0.4855], ["N", 0.1667, 0.3333, 0.4855], ["N", 0.3333, 0.6667, 0.4855], ["N", 0.3333, 0.1667, 0.4855], ["N", 0.5, 0.5, 0.4855], ["N", 0.6667, 0.8333, 0.4855], ["N", 0.5, 0.0, 0.4855], ["N", 0.6667, 0.3333, 0.4855], ["N", 0.8333, 0.6667, 0.4855], ["N", 0.8333, 0.1667, 0.4855], ["Ga", 0.0, 0.5, 0.4472], ["Ga", 0.1667, 0.8333, 0.4472], ["Ga", 0.0, 0.0, 0.4472], ["Ga", 0.1667, 0.3333, 0.4472], ["Ga", 0.3333, 0.6667, 0.4472], ["Ga", 0.3333, 0.1667, 0.4472], ["Ga", 0.5, 0.5, 0.4472], ["Ga", 0.6667, 0.8333, 0.4472], ["Ga", 0.5, 0.0, 0.4472], ["Ga", 0.6667, 0.3333, 0.4472], ["Ga", 0.8333, 0.6667, 0.4472], ["Ga", 0.8333, 0.1667, 0.4472], ["N", 0.1667, 0.6667, 0.4347], ["N", 0.3333, 1.0, 0.4347], ["N", 0.1667, 0.1667, 0.4347], ["N", 0.3333, 0.5, 0.4347], ["N", 0.5, 0.8333, 0.4347], ["N", 0.5, 0.3333, 0.4347], ["N", 0.6667, 0.6667, 0.4347], ["N", 0.8333, 1.0, 0.4347], ["N", 0.6667, 0.1667, 0.4347], ["N", 0.8333, 0.5, 0.4347], ["N", 0.0, 0.8333, 0.4347], ["N", 1.0, 0.3333, 0.4347], ["Ga", 0.1667, 0.6667, 0.3964], ["Ga", 0.3333, 1.0, 0.3964], ["Ga", 0.1667, 0.1667, 0.3964], ["Ga", 0.3333, 0.5, 0.3964], ["Ga", 0.5, 0.8333, 0.3964], ["Ga", 0.5, 0.3333, 0.3964], ["Ga", 0.6667, 0.6667, 0.3964], ["Ga", 0.8333, 1.0, 0.3964], ["Ga", 0.6667, 0.1667, 0.3964], ["Ga", 0.8333, 0.5, 0.3964], ["Ga", 0.0, 0.8333, 0.3964], ["Ga", 1.0, 0.3333, 0.3964], ["N", 0.0, 0.5, 0.3839], ["N", 0.1667, 0.8333, 0.3839], ["N", 0.0, 0.0, 0.3839], ["N", 0.1667, 0.3333, 0.3839], ["N", 0.3333, 0.6667, 0.3839], ["N", 0.3333, 0.1667, 0.3839], ["N", 0.5, 0.5, 0.3839], ["N", 0.6667, 0.8333, 0.3839], ["N", 0.5, 0.0, 0.3839], ["N", 0.6667, 0.3333, 0.3839], ["N", 0.8333, 0.6667, 0.3839], ["N", 0.8333, 0.1667, 0.3839], ["Ga", 0.0, 0.5, 0.3456], ["Ga", 0.1667, 0.8333, 0.3456], ["Ga", 0.0, 0.0, 0.3456], ["Ga", 0.1667, 0.3333, 0.3456], ["Ga", 0.3333, 0.6667, 0.3456], ["Ga", 0.3333, 0.1667, 0.3456], ["Ga", 0.5, 0.5, 0.3456], ["Ga", 0.6667, 0.8333, 0.3456], ["Ga", 0.5, 0.0, 0.3456], ["Ga", 0.6667, 0.3333, 0.3456], ["Ga", 0.8333, 0.6667, 0.3456], ["Ga", 0.8333, 0.1667, 0.3456], ["N", 0.1667, 0.6667, 0.3331], ["N", 0.3333, 1.0, 0.3331], ["N", 0.1667, 0.1667, 0.3331], ["N", 0.3333, 0.5, 0.3331], ["N", 0.5, 0.8333, 0.3331], ["N", 0.5, 0.3333, 0.3331], ["N", 0.6667, 0.6667, 0.3331], ["N", 0.8333, 1.0, 0.3331], ["N", 0.6667, 0.1667, 0.3331], ["N", 0.8333, 0.5, 0.3331], ["N", 0.0, 0.8333, 0.3331], ["N", 1.0, 0.3333, 0.3331], ["H", 0.3333, 1.0, 0.3132], ["H", 0.1667, 0.1667, 0.3132], ["H", 0.3333, 0.5, 0.3132], ["H", 0.5, 0.8333, 0.3132], ["H", 0.6667, 0.6667, 0.3132], ["H", 0.6667, 0.1667, 0.3132], ["H", 0.8333, 0.5, 0.3132], ["H", 0.0, 0.8333, 0.3132], ["H", 1.0, 0.3333, 0.3132], ["Ga", 0.0017, 0.5025, 0.9999], ["Ga", 0.1667, 0.8376, 0.9989], ["Ga", 0.0029, 0.0053, 0.001], ["Ga", 0.1685, 0.335, 0.0032], ["Ga", 0.336, 0.6691, 0.0018], ["Ga", 0.3321, 0.1699, 0.0004], ["Ga", 0.4996, 0.5001, 0.0018], ["Ga", 0.6752, 0.8337, 0.9972], ["Ga", 0.5008, 0.0033, 0.9989], ["Ga", 0.661, 0.3309, 0.0002], ["Ga", 0.8337, 0.6653, 0.999], ["Ga", 0.8344, 0.1739, 0.0002], ["N", 0.1675, 0.6719, 0.0123], ["N", 0.3324, 0.0006, 0.012], ["N", 0.1686, 0.1695, 0.0142], ["N", 0.3361, 0.5035, 0.0142], ["N", 0.5078, 0.8377, 0.0106], ["N", 0.4972, 0.3339, 0.0137], ["N", 0.6701, 0.6674, 0.0121], ["N", 0.834, 0.0045, 0.0115], ["N", 0.6651, 0.167, 0.0128], ["N", 0.8324, 0.4981, 0.0116], ["N", 0.9985, 0.8333, 0.0119], ["N", 0.0014, 0.3384, 0.0133], ["Ga", 0.1664, 0.6677, 0.0506], ["Ga", 0.3331, 0.9998, 0.0504], ["Ga", 0.1674, 0.1669, 0.0516], ["Ga", 0.334, 0.5004, 0.0517], ["Ga", 0.5024, 0.835, 0.0499], ["Ga", 0.4993, 0.3331, 0.0512], ["Ga", 0.6677, 0.6673, 0.0505], ["Ga", 0.8329, 0.0005, 0.0502], ["Ga", 0.6661, 0.1666, 0.0507], ["Ga", 0.833, 0.4996, 0.0503], ["Ga", 0.9998, 0.8329, 0.0504], ["Ga", 0.9996, 0.3341, 0.0512], ["N", 0.0, 0.5, 0.0633], ["N", 0.1667, 0.8333, 0.0633], ["N", 0.0, 0.0, 0.0633], ["N", 0.1667, 0.3333, 0.0633], ["N", 0.3333, 0.6667, 0.0633], ["N", 0.3333, 0.1667, 0.0633], ["N", 0.5, 0.5, 0.0633], ["N", 0.6667, 0.8333, 0.0633], ["N", 0.5, 0.0, 0.0633], ["N", 0.6667, 0.3333, 0.0633], ["N", 0.8333, 0.6667, 0.0633], ["N", 0.8333, 0.1667, 0.0633], ["Ga", 0.0, 0.5, 0.1016], ["Ga", 0.1667, 0.8333, 0.1016], ["Ga", 0.0, 0.0, 0.1016], ["Ga", 0.1667, 0.3333, 0.1016], ["Ga", 0.3333, 0.6667, 0.1016], ["Ga", 0.3333, 0.1667, 0.1016], ["Ga", 0.5, 0.5, 0.1016], ["Ga", 0.6667, 0.8333, 0.1016], ["Ga", 0.5, 0.0, 0.1016], ["Ga", 0.6667, 0.3333, 0.1016], ["Ga", 0.8333, 0.6667, 0.1016], ["Ga", 0.8333, 0.1667, 0.1016], ["N", 0.1667, 0.6667, 0.1141], ["N", 0.3333, 1.0, 0.1141], ["N", 0.1667, 0.1667, 0.1141], ["N", 0.3333, 0.5, 0.1141], ["N", 0.5, 0.8333, 0.1141], ["N", 0.5, 0.3333, 0.1141], ["N", 0.6667, 0.6667, 0.1141], ["N", 0.8333, 1.0, 0.1141], ["N", 0.6667, 0.1667, 0.1141], ["N", 0.8333, 0.5, 0.1141], ["N", 0.0, 0.8333, 0.1141], ["N", 1.0, 0.3333, 0.1141], ["Ga", 0.1667, 0.6667, 0.1524], ["Ga", 0.3333, 1.0, 0.1524], ["Ga", 0.1667, 0.1667, 0.1524], ["Ga", 0.3333, 0.5, 0.1524], ["Ga", 0.5, 0.8333, 0.1524], ["Ga", 0.5, 0.3333, 0.1524], ["Ga", 0.6667, 0.6667, 0.1524], ["Ga", 0.8333, 1.0, 0.1524], ["Ga", 0.6667, 0.1667, 0.1524], ["Ga", 0.8333, 0.5, 0.1524], ["Ga", 0.0, 0.8333, 0.1524], ["Ga", 1.0, 0.3333, 0.1524], ["N", 0.0, 0.5, 0.1649], ["N", 0.1667, 0.8333, 0.1649], ["N", 0.0, 0.0, 0.1649], ["N", 0.1667, 0.3333, 0.1649], ["N", 0.3333, 0.6667, 0.1649], ["N", 0.3333, 0.1667, 0.1649], ["N", 0.5, 0.5, 0.1649], ["N", 0.6667, 0.8333, 0.1649], ["N", 0.5, 0.0, 0.1649], ["N", 0.6667, 0.3333, 0.1649], ["N", 0.8333, 0.6667, 0.1649], ["N", 0.8333, 0.1667, 0.1649], ["Ga", 0.0, 0.5, 0.2032], ["Ga", 0.1667, 0.8333, 0.2032], ["Ga", 0.0, 0.0, 0.2032], ["Ga", 0.1667, 0.3333, 0.2032], ["Ga", 0.3333, 0.6667, 0.2032], ["Ga", 0.3333, 0.1667, 0.2032], ["Ga", 0.5, 0.5, 0.2032], ["Ga", 0.6667, 0.8333, 0.2032], ["Ga", 0.5, 0.0, 0.2032], ["Ga", 0.6667, 0.3333, 0.2032], ["Ga", 0.8333, 0.6667, 0.2032], ["Ga", 0.8333, 0.1667, 0.2032], ["N", 0.1667, 0.6667, 0.2157], ["N", 0.3333, 1.0, 0.2157], ["N", 0.1667, 0.1667, 0.2157], ["N", 0.3333, 0.5, 0.2157], ["N", 0.5, 0.8333, 0.2157], ["N", 0.5, 0.3333, 0.2157], ["N", 0.6667, 0.6667, 0.2157], ["N", 0.8333, 1.0, 0.2157], ["N", 0.6667, 0.1667, 0.2157], ["N", 0.8333, 0.5, 0.2157], ["N", 0.0, 0.8333, 0.2157], ["N", 1.0, 0.3333, 0.2157], ["H", 0.3333, 1.0, 0.2357], ["H", 0.1667, 0.1667, 0.2357], ["H", 0.3333, 0.5, 0.2357], ["H", 0.5, 0.8333, 0.2357], ["H", 0.6667, 0.6667, 0.2357], ["H", 0.6667, 0.1667, 0.2357], ["H", 0.8333, 0.5, 0.2357], ["H", 0.0, 0.8333, 0.2357], ["H", 1.0, 0.3333, 0.2357], ["O", 0.4896, 0.3373, 0.9213], ["O", 0.8331, 0.1682, 0.8024], ["O", 0.0029, 0.5232, 0.5841], ["O", 0.7492, 0.3674, 0.7863], ["Nb", 0.9187, 0.9305, 0.8555], ["O", 0.5187, 0.328, 0.6289], ["O", 0.1852, 0.7013, 0.8701], ["O", 0.5039, 0.1062, 0.7215], ["Nb", 0.1618, 0.0507, 0.9392], ["Nb", 0.9969, 0.6756, 0.6085], ["Nb", 0.2634, 0.6199, 0.8882], ["O", 0.5813, 0.0063, 0.7738], ["O", 0.0403, 0.4689, 0.7705], ["Nb", 0.9813, 0.6185, 0.7013], ["Nb", 0.4423, 0.5921, 0.6476], ["O", 0.0554, 0.1238, 0.8662], ["O", 0.9883, 0.9271, 0.8227], ["O", 0.5891, 0.0153, 0.8841], ["O", 0.9605, 0.4709, 0.6788], ["O", 0.5843, 0.8734, 0.7242], ["O", 0.1304, 0.8181, 0.5849], ["O", 0.3239, 0.496, 0.9202], ["O", 0.3186, 0.6458, 0.9664], ["O", 0.8599, 0.6437, 0.9626], ["Nb", 0.8778, 0.3981, 0.6459], ["O", 0.3168, 0.0475, 0.9234], ["O", 0.974, 0.8718, 0.9265], ["O", 0.9625, 0.6411, 0.9069], ["O", 0.8364, 0.2221, 0.9658], ["O", 0.7708, 0.8853, 0.8897], ["O", 0.4383, 0.7523, 0.6281], ["O", 0.4548, 0.7166, 0.8815], ["Nb", 0.1906, 0.017, 0.6081], ["O", 0.148, 0.3461, 0.5835], ["O", 0.2355, 0.1499, 0.634], ["O", 0.8229, 0.6403, 0.5866], ["O", 0.1681, 0.3545, 0.9677], ["O", 0.6667, 0.2138, 0.9224], ["O", 0.6844, 0.0184, 0.6238], ["Nb", 0.401, 0.2643, 0.6573], ["O", 0.6073, 0.3102, 0.9661], ["O", 0.0824, 0.6043, 0.6297], ["Nb", 0.4937, 0.495, 0.9306], ["Nb", 0.7912, 0.8473, 0.9278], ["O", 0.9314, 0.7339, 0.6825], ["O", 0.8824, 0.5456, 0.7294], ["O", 0.8455, 0.7324, 0.8623], ["O", 0.7129, 0.2449, 0.6565], ["O", 0.0219, 0.3508, 0.9249], ["O", 0.0329, 0.5363, 0.9626], ["O", 0.015, 0.6807, 0.8342], ["O", 0.2557, 0.9342, 0.8147], ["O", 0.4904, 0.7084, 0.6776], ["O", 0.147, 0.8392, 0.9611], ["Nb", 0.4973, 0.168, 0.9423], ["O", 0.7261, 0.8167, 0.9631], ["O", 0.7158, 0.8516, 0.5844], ["O", 0.5223, 0.5014, 0.583], ["Nb", 0.0114, 0.6784, 0.9428], ["O", 0.1382, 0.1757, 0.9178], ["Nb", 0.9527, 0.9009, 0.6635], ["Nb", 0.6234, 0.8958, 0.6875], ["O", 0.3206, 0.162, 0.9642], ["O", 0.5614, 0.3211, 0.682], ["O", 0.3242, 0.961, 0.6225], ["O", 0.5235, 0.9648, 0.6648], ["O", 0.2839, 0.6303, 0.584], ["O", 0.8179, 0.5156, 0.6281], ["O", 0.0421, 0.0351, 0.9666], ["Nb", 0.1294, 0.6552, 0.7564], ["O", 0.787, 0.9742, 0.843], ["O", 0.8809, 0.1877, 0.891], ["O", 0.1945, 0.6436, 0.9205], ["O", 0.1693, 0.4318, 0.8754], ["O", 0.8651, 0.1548, 0.5826], ["O", 0.4945, 0.5037, 0.9658], ["Nb", 0.1489, 0.4831, 0.6039], ["O", 0.9185, 0.9948, 0.6349], ["O", 0.2631, 0.4878, 0.6316], ["O", 0.7184, 0.8634, 0.7921], ["O", 0.1556, 0.6997, 0.7188], ["Nb", 0.86, 0.3092, 0.7774], ["O", 0.3819, 0.4168, 0.6673], ["Ta", 0.8253, 0.2009, 0.9296], ["O", 0.5947, 0.6024, 0.6321], ["Nb", 0.6727, 0.9779, 0.8045], ["O", 0.3795, 0.0864, 0.6696], ["O", 0.0578, 0.7575, 0.7745], ["O", 0.9668, 0.3331, 0.6259], ["Nb", 0.0819, 0.8277, 0.8093], ["O", 0.7976, 0.2065, 0.7452], ["Nb", 0.0102, 0.7248, 0.8711], ["Ta", 0.5602, 0.1493, 0.6838], ["O", 0.6581, 0.3497, 0.5841], ["O", 0.3126, 0.1296, 0.583], ["Nb", 0.0667, 0.2507, 0.8908], ["O", 0.0894, 0.032, 0.6798], ["O", 0.7007, 0.0963, 0.6993], ["O", 0.5407, 0.8935, 0.8334], ["O", 0.4956, 0.9602, 0.5854], ["Nb", 0.8242, 0.0078, 0.6047], ["Nb", 0.6116, 0.894, 0.8677], ["Nb", 0.1913, 0.4976, 0.9465], ["O", 0.0278, 0.8324, 0.6305], ["Nb", 0.4798, 0.9303, 0.6214], ["O", 0.4905, 0.027, 0.9633], ["Nb", 0.6408, 0.4772, 0.6046], ["Ta", 0.6202, 0.0511, 0.7378], ["O", 0.0962, 0.9085, 0.8734], ["O", 0.7837, 0.892, 0.6803], ["O", 0.2966, 0.726, 0.7675], ["O", 0.0236, 0.0058, 0.5873], ["O", 0.7851, 0.0171, 0.9317], ["O", 0.6557, 0.6546, 0.9191]]}, "definitions": "The barrier for holes is the channel's valence edge less the insulator's, and that for electrons is the insulator's conduction edge less the channel's. By our own rule, the glass's valence edge passes over one filled level for every 20 anions, which in oxides usually puts it 0.2 to 0.7 eV under the highest, and with nitrogen can put it further. Its conduction edge passes over up to as many empty levels that are spread over fewer than ten atoms.", "run_times": ["r²SCAN and HSE06 on the channel's crystal (4 atoms): 11 s on 16 vCPUs (Intel Xeon).", "melt, quench and vibrations of the glass with PET-MAD, 6 runs (98 atoms): 1,240 to 1,916 s each on 4 vCPUs (AMD EPYC, Intel Xeon).", "r²SCAN relaxation of the glass in the DFT code, 6 runs (98 atoms): 309 to 720 s each on 16 vCPUs (AMD EPYC, Intel Xeon).", "levels of the glass in the DFT code, once with HSE06 and twice with dielectric-dependent PBE0, 6 runs (98 atoms): 319 to 548 s each on 16 vCPUs (AMD EPYC, Intel Xeon).", "melt and quench of the insulator on the channel with PET-MAD, 10 runs (282 atoms): 625 to 2,022 s each on 16 vCPUs (AMD EPYC, Intel Xeon).", "r²SCAN relaxation of the stack in the DFT code, 10 runs (372 atoms): 559 to 1,070 s each on 16 vCPUs (AMD EPYC, Intel Xeon)."]}